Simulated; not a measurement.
{"formula": "CsCuSeBr6", "space_group": "C2", "property": "refractive index and optical absorption", "method": {"name": "r²SCAN+rVV10 by independent particles, moved to HSE06's gap, without excitons, local fields, phonons or spin–orbit coupling", "program": "dft", "known_error": "In our tests on 54 crystals with direct gaps over 1.2 eV, it missed the refractive index measured below the gap by 3% on average, while Abbe numbers were about a quarter too high, and absorption near the edge was often only half the measured."}, "notes": ["The onsets share the error of HSE06's gap. In our tests on 80 compounds of Cu or Ag, HSE06 missed the measured gap by 0.35 eV on average, and was usually too narrow.", "Coordinates of k are in the reciprocal axes of the conventional cell.", "The remaining notes are on the crystal's structure and ground state.", "r²SCAN binds monovalent Cu in halides too weakly against divalent Cu and the metal, by 0.3 to 0.5 eV for each Cu atom in our tests against measurement. So it makes the real CuCl, CuBr and CuI unstable, and halides with less Cu too stable.", "r²SCAN+rVV10 puts Cu's and Ag's filled d levels too high, so such a compound's gap is typically 1 to 2 eV too narrow, and can close."], "caution": "Some of these results are doubtful; see the notes after them.", "values": {"refractive_index_at_long_wavelengths": 2.4, "electronic_permittivity": 5.78, "refractive_index_at_589_nm": 3.35, "refractive_index_at_589_nm_by_polarisation": {"nearly perpendicular to the ab plane": 2.45, "at 8° from a": 3.69, "along b": 3.76}, "birefringence_at_long_wavelengths": 0.274, "birefringence_at_589_nm": 1.303, "abbe_number": null, "onset_of_direct_absorption_at_1_per_μm_eV": 1.87, "onset_above_band_gap_eV": 0.03, "onset_of_direct_absorption_at_10_per_μm_eV": 1.92, "direct_absorption_at_589_nm_per_μm": 2.7, "efficiency_of_an_ideal_solar_cell_0.5_μm_thick_by_direct_absorption_percent": 24.5}, "structure": {"cell": {"a": 6.634, "b": 12.946, "c": 7.276, "beta": 97.71}, "sites": [["Cs", "2a", 0, 0, 0], ["Cu", "2b", 0, 0.4195, 0.5], ["Se", "2b", 0, 0.7079, 0.5], ["Br", "4c", 0.1697, 0.5477, 0.3343], ["Br", "4c", 0.2358, 0.823, 0.326], ["Br", "4c", 0.2376, 0.2273, 0.2096]], "relaxed_in": "r²SCAN+rVV10", "starting_structure": "a calculated one from the Alexandria database"}, "ground_state": {"method": "r²SCAN+rVV10", "program": "dft", "energy_above_hull_meV_per_atom": 135, "magnetic_order": "none"}, "notes_on_the_results": {"notes": ["Every transition is moved up by 0.87 eV, which makes the least direct gap 1.86 eV, as in HSE06. The band gap in HSE06 is 1.84 eV, and without phonons nothing is absorbed between the two.", "The transition across r²SCAN+rVV10's least direct gap, at a point near k = (0.24, 1, 0.24), is weak: its Kane energy 2|p|²/m is 0.04 eV, as a mean over polarisations. The first transition at that point whose mean Kane energy is 1 eV or more lies 2.00 eV higher. But absorption is strong just above that gap, so the transition across the least direct gap doesn't describe the edge.", "The polarisations' onsets lie close together: their spread, from where one reaches 1 per μm to where all do, is 0.04 eV.", "Up to 9 eV, the mean ε₂, smoothed by 0.1 eV, has peaks of 7.0 at 2.3 eV, 7.2 at 2.6 eV and 8.4 at 4.3 eV.", "Light of 589 nm lies above the direct gap, so the index there is the real part of a complex one, which we haven't tested and which can change fast with the wavelength. The mean index doesn't rise from 656 nm to 486, where it is 3.33 and 2.89, so it has no Abbe number.", "Sunlight (AM1.5G) offers 18.6 mA/cm² above the band gap of 1.84 eV, of which a film 500 nm thick on a mirror, with no reflection at its front, absorbs 17.3. With only the radiative loss of a perfect absorber with that gap, a film's efficiency would be 24.5%.", "Spin–orbit coupling, which is left out, narrows the band gap by 0.07 eV, and may move the onsets by as much."]}, "run_times": {"this_property": ["HSE06 single point with band energies (9 atoms, 4×4×4 k-mesh, bands at 5 k-points): 34 s on 16 vCPUs (Intel Xeon).", "r²SCAN+rVV10 single point with independent-particle optics (9 atoms, 108 k-points, 97 bands, k·p interpolation between the k-points): 2.0 min on 4 vCPUs (Intel Xeon).", "r²SCAN+rVV10 single point with independent-particle optics (9 atoms, 108 k-points, 1 k-point for the optics, 16 empty bands): 83 s on 4 vCPUs (Intel Xeon).", "Together these used 23 vCPU-minutes."]}}